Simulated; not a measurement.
{"formula": "Ho2Ti2O7", "space_group": "Fd-3m", "property": "large polarons", "method": {"name": "r²SCAN, by Fröhlich's model and Feynman's solution of it, from the band masses, the Born charges and the vibrations at Γ", "program": "our DFT code", "known_error": "In our tests on six simple semiconductors and halides, the electrons' coupling lay within 20% of the value that follows from measurements in five (listed by Devreese, arXiv:cond-mat/0004497) and was half of it in CuCl (whose measured phonon we took from memory), and holes, edges of d or f bands and compounds of Pb, Bi or Po weren't tested; none of those tests used our PAW files with 4f in the core."}, "notes": ["With 4f held in the core, the band edges are those of the other electrons, and the real crystal may have a 4f level between them.", "Masses are in electron masses, at the polar phonons' energy from each band edge, and α is the Fröhlich coupling. The model leaves out short-range forces, which can trap a carrier whatever its α.", "The remaining notes are on the crystal's structure and ground state.", "A real form can lie above another if it is made at high pressure or temperature. DFT can also misrank two forms, as r²SCAN puts rutile above anatase, and hcp Co above bcc.", "Ho is calculated as trivalent, with its 4f electrons held in the core, so their moment and levels are left out. Its PAW file is pslibrary's, regenerated with an added f projector that was set by agreement with VASP.", "The gap in r²SCAN is usually too narrow, but the 4f levels that are left out, above all Pr's and Tb's, can really lie inside a wide gap, and make the real one narrower still."], "caution": "Some of these results are doubtful; see the notes after them.", "values": {"electron_frohlich_coupling": 2.48, "electron_polaron_binding_meV": 203, "electron_polaron_mass_m_e": 2.3, "hole_frohlich_coupling": null, "hole_polaron_binding_meV": null, "hole_polaron_mass_m_e": null, "mean_longitudinal_polar_phonon_meV": 79}, "structure": {"origin_choice": 2, "cell": {"a": 10.054}, "sites": [["Ho", "16c", 0, 0, 0], ["Ti", "16d", 0.5, 0.5, 0.5], ["O", "8a", 0.125, 0.125, 0.125], ["O", "48f", 0.4192, 0.125, 0.125]], "relaxed_in": "r²SCAN", "starting_structure": "a calculated one from the Materials Project"}, "ground_state": {"method": "r²SCAN", "program": "our DFT code", "energy_above_hull_meV_per_atom": 14, "magnetic_order_without_4f_moments": "none"}, "notes_on_the_results": {"notes": ["ε∞ is 5.41 and ε₀ is 212, and 1/ε∞ − 1/ε₀, as a mean over directions, is 0.180. The longitudinal polar modes that screen most lie between 39 and 90 meV.", "Electrons, at Γ: the conductivity mass is 1.4, and α uses ⟨√m⟩² = 1.1, over 2 bands. Summed over the polar modes, α is 2.48, and with a mean phonon of 79 meV the length √(ħ/2mω) is 6.7 Å. The polaron is bound by 203 meV, and its mass is 2.3. The bands' mixing, which is left out, would make the polaron heavier.", "Holes, at X: the conductivity mass is 1.4, and α uses ⟨√m⟩² = 1.3, over 2 bands. Summed over the polar modes, α is 2.76, and with a mean phonon of 79 meV the length √(ħ/2mω) is 6.0 Å. The polaron is bound by 227 meV, and its mass is 2.4. The bands' mixing, which is left out, would make the polaron heavier. By direction and band, the masses run from about 0.68 to 2.6 or more, so one mass stands for them only roughly. The band is no ellipsoid, and by a rough estimate its warping could change the polaron's mass by over a fifth. None of these numbers for the holes counts as a value, since in r²SCAN another valley at Γ, or a flat stretch of the band, lies within 0.05 eV of their edge, and the model leaves that out.", "Each band within 0.12 eV of an edge is calculated out to 0.4 Å⁻¹ from it, and interpolated smoothly between the calculated directions. The conductivity mass is from the carriers' mean squared speed in those bands, by Boltzmann's weights. Their kT is set to two fifths of the phonons' energy, so that a parabolic band's current would be carried at that energy.", "For the coupling and the range of masses, a band is taken as a parabola in each direction, which understates α and the polaron's mass where it flattens further out. Where it doesn't reach the phonons' energy, the parabola is fitted where it comes nearest to that, and is rough. In the coupling, a split-off band counts by its Boltzmann factor at 300 K, or is left out if it's over 0.04 eV away and flat in some direction. A polaron's mass is the conductivity mass times the factor that Feynman's whole solution gives for the ellipsoid that best fits its band.", "The lowest vibration at Γ, at 18 cm⁻¹, is too near zero to tell whether the crystal would distort.", "The remaining notes are on the crystal's structure and ground state.", "The crystal lies 14 meV per atom above another structure of this formula, one from the Materials Project in space group P2_1."]}, "run_times": {"this_property": ["Our DFT code, r²SCAN DFPT Γ-point phonons, permittivity and Born charges with their ground state (22 atoms, 4×4×4 k-mesh, 6×6×6 k-mesh for the field's response in a reduced basis): 6.7 min on 16 vCPUs (AMD EPYC).", "Our DFT code, r²SCAN single point with band energies, 2 runs (22 atoms, 4×4×4 k-mesh): 9 s (bands at 56 k-points) and 11 s (bands at 49 k-points) on 16 vCPUs (AMD EPYC).", "Our DFT code, r²SCAN single point with band energies, 2 runs (22 atoms, 4×4×4 k-mesh, bands at 2 k-points): 8 to 9 s each on 4 vCPUs (AMD EPYC).", "Together these used 1.9 vCPU-hours."]}}